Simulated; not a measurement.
{"formula": "BaPdPt", "space_group": "Imma", "property": "optical response and colour of a metal", "method": {"name": "r²SCAN", "program": "dft", "known_error": "In our tests on 21 metals, its reflectance near 633 nm missed the measured one by 4 percentage points in the median, but by 19 to 28 in copper, TiN and AuAl₂, and in an earlier test by 38 in VN."}, "notes": ["The spectrum is that of independent particles, without local fields or spin–orbit coupling. The free electrons' damping isn't calculated, but taken as 0.1 eV. The transitions between bands are smeared by 0.1 eV, and their lifetimes, which would smooth peaks and dips, are left out.", "A reflectance is a flat surface's at normal incidence, and the colour is that of its mirror reflection in daylight. They and ε are means over polarisations. The film is free-standing and has that mean ε, and the sunlight is AM1.5G. The sphere is far smaller than the wavelength, and a value for a range is a mean over photon energy. The dip is the lowest clear local minimum from 390 to 750 nm, and its place is only rough.", "The lowest plasmon is taken as the first energy at which ε₁ rises through zero with an ε₂ under 2, or under 5 if that zero is sharp. The strongest peak of energy loss can lie far higher. Over 8 eV ε₁ often grazes zero, so the plasmon can be many eV wide, and another zero could have counted. Its energy hasn't been tested against measurement."], "structure": {"cell": {"a": 5.596, "b": 5.702, "c": 8.031}, "sites": [["Ba", "4e", 0, 0.25, 0.6228], ["Pd", "4a", 0, 0, 0], ["Pt", "4c", 0.25, 0.25, 0.25]], "relaxed_in": "r²SCAN", "starting_structure": "a calculated one from the Open Quantum Materials Database"}, "values": {"unscreened_plasma_energy_of_free_electrons_eV": 2.11, "least_unscreened_plasma_energy_over_polarisations_eV": 1.74, "polarisation_of_plasmon_and_onset": "along a", "lowest_plasmon_eV": 11.1, "interband_onset_eV": null, "reflectance_percent": {"450 nm": 42, "550 nm": 55, "633 nm": 54, "650 nm": 54}, "permittivity_at_633_nm": {"ε1": 5.6, "ε2": 24}, "dip_in_reflectance": {"wavelength_nm": 410, "reflectance_percent": 39}, "interband_ε2": {"0.5 eV": 18, "0.75 eV": 21, "1 eV": 19, "1.25 eV": 19, "1.5 eV": 22, "2 eV": 24, "3 eV": 10, "5 eV": 7.7}, "colour_CIELAB": {"L*": 79, "a*": -6, "b*": 11, "C*": 13}, "sunlight_absorbed_by_an_opaque_piece_percent": 49, "daylight_through_a_10_nm_film_percent": 21, "width_of_hyperbolic_range_eV": 0.0, "absorption_of_a_small_sphere_in_water_um2_per_um3": {"400 to 700 nm": 16, "700 to 1350 nm": 3.4}, "mean_interband_ε2_from_800_to_2500_nm": 20}, "ground_state": {"method": "r²SCAN", "program": "dft", "energy_above_hull_meV_per_atom": 0, "magnetic_order": "none"}, "notes_on_the_results": {"notes": ["The free electrons' plasma energy is 2.11 eV (2.4 along a, 1.7 along b and 2.1 along c). The plasmon is given for light polarised along a, where the crystal conducts best. That polarisation's ε₁ first rises through zero at 0.34 eV, but with an ε₂ of 32 that is too damped to count as a plasmon. The lowest zero that is sharp, or has little loss, is the plasmon at 11.10 eV.", "Up to 8 eV, the mean ε₂ of the transitions between bands has local peaks of 21 at 0.8 eV, 26 at 1.8 eV and 13 at 3.5 eV. For light polarised along a, the ε₂ of the transitions between bands is already over 1 at 0.3 eV, the lowest energy that is looked at, so no onset is given. A clear window, in which it stays under 1 just above the plasmon, is looked for only where the plasmon lies under 5 eV.", "At 633 nm, depending on the polarisation, it reflects 56% along a, 51% along b and 55% along c, a contrast of 6 points by the unrounded values.", "The absorption of a small sphere of it in water has no strong, clear peak between 0.5 and 5 eV, but rises to 64 μm² per μm³ by 5 eV. The sphere's plasmon needs ε₁ near −3.5 and a small ε₂.", "From 3.56 eV to 4.12 eV, ε₁ is negative for one polarisation and positive for another, and that is the widest of several such stretches. But to count as hyperbolic it has to be larger in size than ε₂ in both, and no such range is 0.05 eV wide. Within that stretch it comes nearest at 4.01 eV, where ε is −0.93 + 11i along a, 0.98 + 12i along b and −0.56 + 12i along c."]}, "run_times": {"this_property": ["r²SCAN single point with independent-particle optics (6 atoms, 8×8×8 k-mesh, 114 bands, k·p interpolation between the k-points): 71 s on 4 vCPUs (AMD EPYC)."]}}